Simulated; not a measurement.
{"material": "ReCoB", "structure_type": "space group Pnma", "space_group": "Pnma (62)", "method": "Plane-wave PAW DFT, on a perfect, fully ordered crystal. r²SCAN, PBEsol and RPBE each relaxed it at 0 K within its space group, and searched its primitive cell for a lower electronic or magnetic state. Each keeps its own lattice. The main method is r²SCAN, whose lattice and moments any further method takes, with no such search. Spin–orbit coupling is left out unless it's named. The linearised Boltzmann equation was solved with harmonic phonons and their couplings from density-functional perturbation theory. It leaves out thermal expansion, anharmonicity, defects, and scattering by other electrons or by spins. A mean resistivity is that of the mean conductivity. A mean free path is the Fermi surface's ρλ over the resistivity, unless it's weighted by the current.", "lab_check": "This method missed its lab check. At room temperature the main method differed from the measured phonon-limited resistivities of 10 compounds by a factor of 1.6 on average (7 too low). Studies of one compound can differ by 70%. It differed from 16 less certain values, most of which include defects' resistance, by a factor of 1.9 on average (15 too low).", "conventional_cell_by_method": {"r²SCAN": {"a_A": 5.5994, "b_A": 3.2407, "c_A": 6.4661}, "PBEsol": {"a_A": 5.5557, "b_A": 3.2696, "c_A": 6.4226}, "RPBE": {"a_A": 5.6435, "b_A": 3.3048, "c_A": 6.5189}}, "primitive_cell_in_r²SCAN": {"vectors_A": [[5.5994, 0.0, 0.0], [0.0, 3.2407, 0.0], [0.0, 0.0, 6.4661]], "fractional_sites": [["Re", 0.0287, 0.25, 0.1715], ["Re", 0.4713, 0.75, 0.6715], ["Re", 0.9713, 0.75, 0.8285], ["Re", 0.5287, 0.25, 0.3285], ["Co", 0.1454, 0.25, 0.5552], ["Co", 0.3546, 0.75, 0.0552], ["Co", 0.8546, 0.75, 0.4448], ["Co", 0.6454, 0.25, 0.9448], ["B", 0.27, 0.25, 0.8749], ["B", 0.23, 0.75, 0.3749], ["B", 0.73, 0.75, 0.1251], ["B", 0.77, 0.25, 0.6251]]}, "doubts": ["Some of these results are doubtful; see the notes after them."], "no_result_at_295_K": {"r²SCAN": "Its harmonic phonons have imaginary modes, of up to 7.9i meV, beside which the resistivity has no converged value. With any such modes left out, the bulk's mean came to 120 µΩ cm at 295 K, which may be far off.", "PBEsol": "Its harmonic phonons have imaginary modes, of up to 5.4i meV, beside which the resistivity has no converged value. With any such modes left out, the bulk's mean came to 117 µΩ cm at 295 K, which may be far off.", "RPBE": "Its harmonic phonons have imaginary modes, of up to 6.7i meV, beside which the resistivity has no converged value. With any such modes left out, the bulk's mean came to 129 µΩ cm at 295 K, which may be far off.", "r²SCAN with spin–orbit coupling": "Its harmonic phonons have imaginary modes, of up to 7.2i meV, beside which the resistivity has no converged value. With any such modes left out, the bulk's mean came to 174 µΩ cm at 295 K, which may be far off."}, "no_result_at_373_K": {"r²SCAN": "Its harmonic phonons have imaginary modes, of up to 7.8i meV, beside which the resistivity has no converged value. With any such modes left out, the bulk's mean came to 153 µΩ cm at 373 K, which may be far off.", "PBEsol": "Its harmonic phonons have imaginary modes, of up to 5.3i meV, beside which the resistivity has no converged value. With any such modes left out, the bulk's mean came to 151 µΩ cm at 373 K, which may be far off.", "RPBE": "Its harmonic phonons have imaginary modes, of up to 6.6i meV, beside which the resistivity has no converged value. With any such modes left out, the bulk's mean came to 166 µΩ cm at 373 K, which may be far off.", "r²SCAN with spin–orbit coupling": "It passed its time limit."}, "no_result_at_673_K": {"r²SCAN": "Its harmonic phonons have imaginary modes, of up to 7.2i meV, beside which the resistivity has no converged value. With any such modes left out, the bulk's mean came to 280 µΩ cm at 673 K, which may be far off.", "PBEsol": "Its harmonic phonons have imaginary modes, of up to 4.5i meV, beside which the resistivity has no converged value. With any such modes left out, the bulk's mean came to 276 µΩ cm at 673 K, which may be far off.", "RPBE": "Its harmonic phonons have imaginary modes, of up to 6i meV, beside which the resistivity has no converged value. With any such modes left out, the bulk's mean came to 305 µΩ cm at 673 K, which may be far off.", "r²SCAN with spin–orbit coupling": "It passed its time limit."}, "notes_on_the_results": {"doubts": ["Its lattice has imaginary harmonic phonons at 295 K in r²SCAN, PBEsol, RPBE and r²SCAN with spin–orbit coupling, of up to 7.9i meV. Whether the real crystal keeps this structure wasn't calculated."]}, "run_times": ["r²SCAN relaxation of the crystal, with a search for lower electronic states, in the DFT code (12 atoms): 301 s on 32 vCPUs (AMD EPYC 9755).", "PBEsol relaxation of the crystal, with a search for lower electronic states, in the DFT code (12 atoms): 151 s on 32 vCPUs (AMD EPYC).", "RPBE relaxation of the crystal, with a search for lower electronic states, in the DFT code (12 atoms): 208 s on 32 vCPUs (AMD EPYC 9755).", "r²SCAN phonons and phonon-limited resistivity, in the DFT code, 2 runs (12 atoms): 5,967 to 7,136 s each on 32 vCPUs (Intel Xeon).", "PBEsol phonons and phonon-limited resistivity, in the DFT code, 2 runs (12 atoms): 1,436 to 5,962 s each on 32 vCPUs (AMD EPYC, AMD EPYC 9755).", "RPBE phonons and phonon-limited resistivity, in the DFT code, 2 runs (12 atoms): 2,280 to 4,704 s each on 32 vCPUs (Intel Xeon).", "phonons and phonon-limited resistivity in the DFT code, with no result as it passed its time limit, 3 runs: 43,204 s each on 32 vCPUs (Intel Xeon).", "r²SCAN with spin–orbit coupling phonons and phonon-limited resistivity, in the DFT code (12 atoms): 1,709 s on one H100.", "phonons and phonon-limited resistivity in the DFT code, with no result as it ran out of memory: 3,110 s on one H100.", "r²SCAN phonons and phonon-limited resistivity, in the DFT code (12 atoms): 1,056 s on one H100."]}